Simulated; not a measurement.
{"formula": "ZrCo6Sn6", "space_group": "P6/mmm", "property": "relaxed structure and formation energy", "method": {"name": "r²SCAN", "program": "dft", "known_error": "On magnetic metals in our tests, it missed measured formation enthalpies by 0.08 eV per atom and volumes by 2% on average. Its competing phases and elements may have used any of our builds. Put on one zero, their energies agreed within 0.13 meV per atom in nine of ten, but about one magnetic run in fifty ended in another state."}, "notes": ["A learned potential took the relaxation's first steps, and DFT finished it. No distortion of lower symmetry was looked for, except any that an order of spins or orbitals brings, so the crystal may be unstable against one.", "The values with spin–orbit coupling rest on a further run, with no atom moved and the spins started along c. All the others leave it out.", "The hull is built from a list of measured and predicted phases of these elements, in the same method. Most of those were relaxed by a learned potential and then loosely by DFT, which in a few left the potential's cell as it was.", "In our tests the cohesive energies of 22 transition metals missed by 0.4 eV per atom on average, and a compound carries its elements' errors in proportion.", "The states at the Fermi level are averaged over about 0.1 eV.", "A label such as Sn1 counts that element's sites, in the structure's order.", "The formation energy is relative to ω-Zr (lower in r²SCAN than its usual form), ferromagnetic fcc Co (lower in r²SCAN than its usual form) and grey Sn.", "Our list of phases has no other structure of this formula, so none was compared.", "r²SCAN puts the magnetic metals Cr, Fe and Co too low in energy beside many of their compounds, so one that has been made can seem unstable, most of all where that element is among its competing phases. In our tests, the formation energies of CoSb, Co₂P, Zr₂Co, HfCo₂, FeGe, FeSi and Cr₃Si lay about 0.1 to 0.2 eV per atom above measured ones, but those of Pt's alloys with Cr or Fe (CrPt₃, FePt, FePt₃ and Fe₃Pt) lay about as far below. r²SCAN puts grey tin, the reference for Sn, about 0.1 eV per atom too far below white tin, the metal (against the real difference in Mehl et al., arXiv:2010.07168). So a metal's formation energy can be about 0.1 eV too high for each Sn atom, as our fit to measured intermetallics also finds, with a wide scatter. That changes its energy above the hull only where elemental Sn is a competing phase.", "r²SCAN can give a metal moments that are too large, or that the real one lacks, and can choose the wrong order."], "values": {"formation_energy_eV_per_atom": 0.003, "energy_above_hull_meV_per_atom": 125, "cohesive_energy_eV_per_atom": 4.12, "band_gap_eV": 0.0, "states_at_fermi_level_per_eV_per_atom": 0.34, "unenhanced_sommerfeld_coefficient_mJ_per_K2_per_mol_of_atoms": 0.8, "density_g_per_cm3": 9.06, "volume_Å3_per_atom": 16.31, "magnetic_order": "antiferromagnetic", "kind_of_order_is_decided_in_this_method": true, "net_moment_μB_per_formula_unit": 0.0, "formation_energy_with_spin_orbit_eV_per_atom": 0.005, "band_gap_with_spin_orbit_eV": 0.0, "states_at_fermi_level_with_spin_orbit_per_eV_per_atom": 0.34, "dimensions_of_bonding": 3, "is_polar": false, "nearest_neighbours_Å": {"Co–Sn": 2.63, "Zr–Sn": 2.86}, "neighbours": {"Zr": "8 Sn (2 at 2.86 and 6 at 3.08 Å)", "Co": "6 Sn (2 at 2.63, 2 at 2.66 and 2 at 2.76 Å) and 4 Co at 2.67 Å", "Sn1": "6 Co at 2.63 Å, 3 Zr at 3.08 Å and 3 Sn at 3.08 Å", "Sn2": "6 Co at 2.66 Å and 9 Sn (3 at 3.08 and 6 at 3.40 Å)", "Sn3": "6 Co at 2.76 Å, 1 Zr at 2.86 Å and 7 Sn (1 at 2.88 and 6 at 3.40 Å)"}, "shortest_distances_of_other_pairs_Å": {"Zr–Co": 3.42}, "lowest_mixture_of_other_formulas": [{"formula": "Sn", "share_of_atoms": 0.385}, {"formula": "Co2ZrSn", "space_group": "Fm-3m", "share_of_atoms": 0.308, "formation_energy_eV_per_atom": -0.396, "structure_is_from": "the Materials Project"}, {"formula": "Co", "share_of_atoms": 0.308}], "energy_above_that_mixture_meV_per_atom": 125}, "structure": {"cell": {"a": 5.336, "c": 8.6}, "sites": [["Zr", "1a", 0, 0, 0], ["Co", "6i", 0.5, 0, 0.2482], ["Sn", "2c", "1/3", "2/3", 0], ["Sn", "2d", "1/3", "2/3", 0.5], ["Sn", "2e", 0, 0, 0.3326]], "relaxed_in": "r²SCAN", "before_relaxation": {"source": "a guess, made by putting other elements into another crystal's structure, and relaxing or resizing it with learned potentials", "space_group": "P6/mmm", "cell": {"a": 5.301, "c": 8.458}, "sites": [["Zr", "1a", 0, 0, 0], ["Co", "6i", 0.5, 0, 0.2477], ["Sn", "2c", "1/3", "2/3", 0], ["Sn", "2d", "1/3", "2/3", 0.5], ["Sn", "2e", 0, 0, 0.3313]]}}, "notes_on_the_results": {"notes": ["The relaxed crystal is itself among the listed phases, one built by analogy with a form of ZrMn₆Sn₆."]}, "run_times": {"relaxation_and_ground_state": ["The learned potential PET-OMat, first guess at the structure, which DFT may not use (13 atoms): 8 s on 4 vCPUs (AMD EPYC).", "r²SCAN single point, 6 runs (13 atoms): from 16 s (196 k-points, light settings) to 75 s (196 k-points, spin-polarised, light settings) on 4 vCPUs (Intel Xeon), summing to 3.5 min.", "r²SCAN single point, 17 runs (spin-polarised): from 16 s (13 atoms, 196 k-points, light settings) to 62 s (26 atoms, 96 k-points, light settings) on 16 vCPUs (Intel Xeon), summing to 9.7 min.", "r²SCAN relaxation, 3 runs (spin-polarised): from 17 s (13 atoms, 245 k-points, 5 steps) to 44 s (26 atoms, 147 k-points, 4 steps) on 16 vCPUs (Intel Xeon), summing to 1.7 min.", "r²SCAN single point with band energies (26 atoms, 243 k-points, bands at 57 k-points, spin-polarised): 37 s on 16 vCPUs (AMD EPYC).", "r²SCAN single point with density of states (26 atoms, 72 k-points, 576-point k-mesh for the density of states, spin-polarised): 36 s on 16 vCPUs (Intel Xeon).", "r²SCAN+SOC single point with density of states (26 atoms, 72 k-points, 576-point k-mesh for the density of states): 3.0 min on 16 vCPUs (Intel Xeon).", "Together these used 4.4 vCPU-hours."]}}